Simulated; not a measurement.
{"formula": "CsMgInF6", "space_group": "Imma", "property": "orbital make-up of the electronic states", "method": {"name": "r²SCAN, with Löwdin's projections of the states", "program": "our DFT code", "known_error": "In our tests on 61 crystals, our DFT code and VASP agreed within 0.05 eV on a centre and 1 point on a share nine times in ten, but another choice of orbitals often changes a share by 10 to 60% of itself, and typically moves a centre by 0.1 eV, or by 0.3 for an early metal's d and 0.7 for a metal's p."}, "notes": ["Our DFT code projects the states on free atoms' orbitals, made orthogonal by Löwdin's method, and our own script averages over energy, so counts and shares are approximate.", "A shell's centre is the mean energy of the middle 80% of its filled states, over all its element's atoms, and its marks are the means around their 10% and 90% points. Its count includes its share of the bonds, so a formally empty shell has one too.", "What a shell has below the lowest energy that is counted, as in the 2s bands of N, O and F, is left out, so its count can be short.", "Energies are from the valence-band top, and states are counted down to −12 eV, or −17 for Cs 5p and In 5s. A shell may have gaps between its marks, so its centre is a mean and needn't be a level. Weight in a distant band can pull a mark far out, and the centre too.", "The shares of the highest filled and the lowest empty state are means over any states that are degenerate with them. Those within 0.3 eV can differ, since a flatter band nearby can outweigh that state.", "The empty d shell of Cs isn't projected on, so the other atoms' shares take in part of that weight.", "These states are calculated without spin–orbit coupling, which would split Cs 5p and In 5p.", "The remaining notes are on the crystal's structure and ground state.", "The gap of a halide in r²SCAN is typically 25 to 35% too narrow, by our tests."], "caution": "Some of these results are doubtful; see the notes after them.", "structure": {"cell": {"a": 7.405, "b": 7.711, "c": 10.607}, "sites": [["Cs", "4e", 0, 0.25, 0.5924], ["Mg", "4c", 0.25, 0.25, 0.25], ["In", "4a", 0, 0, 0], ["F", "4e", 0, 0.25, 0.3007], ["F", "4e", 0, 0.25, 0.9172], ["F", "16j", 0.206, 0.0658, 0.1208]], "relaxed_in": "r²SCAN", "starting_structure": "a calculated one from the Materials Project"}, "values": {"filled_shells": {"Cs 5p": {"electrons_per_atom": 6.0, "centre_eV": -4.82, "lower_mark_eV": -5.0, "upper_mark_eV": -4.3}, "In 5s": {"electrons_per_atom": 0.4, "centre_eV": -4.55, "lower_mark_eV": -4.8, "upper_mark_eV": -3.4}, "In 5p": {"electrons_per_atom": 0.5, "centre_eV": -2.9, "lower_mark_eV": -4.3, "upper_mark_eV": -1.7}, "F 2p": {"electrons_per_atom": 5.7, "centre_eV": -1.59, "lower_mark_eV": -3.4, "upper_mark_eV": -0.4}}, "shares_within_0.3_eV_of_the_valence_band_top_percent": {"F 2p": 98, "the rest": 1}, "shares_within_0.3_eV_of_the_conduction_band_bottom_percent": {"In 5s": 38, "F 2p": 12, "In 5p": 1, "the rest": 49}, "shares_of_the_highest_filled_state_percent": {"F 2p": 99, "the rest": 1}, "shares_of_the_lowest_empty_state_percent": {"In 5s": 36, "F 2p": 10, "the rest": 55}}, "ground_state": {"method": "r²SCAN", "program": "our DFT code", "energy_above_hull_meV_per_atom": 0, "magnetic_order": "none"}, "notes_on_the_results": {"notes": ["The highest energy at which Cs 5p holds most of the states is −4.60 eV, with no empty range between that and the next filled states.", "The rest of the states lies in shells that aren't named, such as most elements' outer s, or in no orbital, as between the atoms. At the conduction-band bottom it is so large that the named shells are a poor description. Most metals' empty p shells aren't projected on, so their neighbours' counts and shares take in part of that weight."]}, "run_times": {"this_property": ["Our DFT code, r²SCAN single point with density of states (18 atoms, 4×4×4 k-mesh, 9×9×9 k-mesh for the density of states): 27 s on 16 vCPUs (AMD EPYC)."]}}